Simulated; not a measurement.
{"formula": "TeO2", "space_group": "P2_12_12_1", "property": "point defect", "of": {"defect": "F on O's site", "site": ["O", "4a", 0.1712, 0.2464, 0.2246]}, "method": {"name": "r²SCAN supercell at one k-point, searched from several starting structures in PBEsol, relaxed in VASP, given its energies by single points in our DFT code, corrected for its size, and set against HSE06's band edges", "program": "VASP 6.6.1 for the supercells' structures, with our DFT code for their energies, our DFT code for the band edges and the permittivity, and pydefect 0.10.1 for the correction", "known_error": "Twenty donors' levels were 0.15 eV from measured ones on average, but the seven deeper than 0.1 eV were 0.4 off and the worst 1.4; formation energies were 0.5 eV off for Schottky and Frenkel pairs, nearly all in halides, and a like calculation of neutral oxygen vacancies was 0.8 eV off. All those tests but the oxygen vacancies' had VASP's energies for the supercells, and not our DFT code's. The cells weren't relaxed again in our DFT code, which would usually change the energies only slightly. A capture's relaxation and emission peak are more sensitive to that."}, "notes": ["Charges from +1 to −1 were calculated, in a supercell of 48 atoms whose images lie 9.8 Å apart. There, at one mean-value k-point, away from Γ, VASP relaxed eleven defect structures with PBEsol, and then, with r²SCAN, the best at each charge that the defect held. A relaxation stops, often at its first step in the second functional, once it is predicted to gain under 4 meV more in the first or 8 meV in the second, and that gain is counted. One that runs out of steps may have up to 50 meV left. The size correction (after Kumagai and Oba) uses a static permittivity of 11 to 22 by axis. Of two sites it is on the one that is lowest at a charge of +1, by 0.16 eV in PBEsol. Its other charges were started only there, and on another site its levels may differ.", "The remaining notes are on the crystal's structure and ground state.", "The gap in r²SCAN is typically 20 to 30% too narrow, by our tests.", "With spin–orbit coupling a gap in r²SCAN is usually too narrow, so it needn't be nearer the real one than the gap without."], "caution": "Some of these results are doubtful; see the notes after them.", "structure": {"cell": {"a": 4.433, "b": 4.882, "c": 8.785}, "sites": [["Te", "4a", 0.1184, 0.0321, 0.3975], ["O", "4a", 0.1712, 0.2464, 0.2246], ["O", "4a", 0.2252, 0.3572, 0.5397]], "relaxed_in": "r²SCAN", "starting_structure": "a measured one from the Crystallography Open Database"}, "values": {"host_band_gap_eV": 4.25, "stable_charges": [1, -1], "transition_levels": [{"charges": "+1/-1", "above_valence_band_eV": 2.77, "below_conduction_band_eV": 1.48}], "formation_energy_with_fermi_level_at_valence_band_top_eV": {"+1": -1.73, "0": 1.34, "-1": 3.81}, "formation_energy_with_fermi_level_in_mid_gap_eV": 0.39, "growth_for_these_energies": {"favours_the_defect": "most", "chemical_potentials_from_elements_at_0_K_eV": {"F": -2.9, "O": -1.59}, "in_equilibrium_with": ["elemental Te", "solid Te₂O₃F₂ from the Materials Project"]}, "capture_of_a_carrier": {"charge_before": -1, "captures": "hole", "zero_phonon_line_eV": 2.47, "relaxation_energy_eV": 1.25, "mean_phonon_energy_meV": null, "huang_rhys_factor": null, "classical_barrier_to_nonradiative_capture_eV": null, "emission_peak_if_radiative_eV": 1.23, "emission_width_at_300_K_eV": 0.64}}, "ground_state": {"method": "r²SCAN", "program": "our DFT code", "energy_above_hull_meV_per_atom": 0, "magnetic_order": "none"}, "notes_on_the_results": {"notes": ["Aligned by the mean electrostatic potential, HSE06's valence-band top lies 0.50 eV below r²SCAN's, and its conduction-band bottom 0.28 eV above r²SCAN's, whose gap is 3.46 eV with the supercell's settings. These values leave out spin–orbit coupling, which narrows the ground state's gap by 0.13 eV. Unless it is said below, a deep level stays put while those edges move, so its depth changes by that edge's shift.", "The formation energies and levels are from single points in our DFT code with r²SCAN, at the same k-point, on the structures that VASP relaxed: the perfect cell's and the defect's at charges of +1, 0 and −1. The elements' energies are our DFT code's too, as the chemical potentials are. The structures, the spins, the orbitals that decide which states count and the relaxation that follows a capture are VASP's. So are r²SCAN's own gap and band edges above.", "The level (+1/−1) takes more than one electron at once (negative U), and there the charge 0 lies 0.30 eV higher.", "At a charge of +1, it has 1 Te at 1.93 Å, where O had 2 Te at 1.86 to 2.18 Å. At a charge of −1, it has 3 Te at 2.35 to 2.85 Å and 3 O at 2.75 to 2.81 Å, where O had 2 Te at 1.86 to 2.18 Å and 1 O at 2.57 Å, and lies 1.5 Å off the site.", "At a charge of −1 the defect can capture a hole from the valence-band top, which frees 2.47 eV. The atoms then rearrange, by 13.6 amu^½ Å in mass-weighted distance, and give 1.25 eV to phonons, so the emission peaks at 1.23 eV. Of that relaxation, 0.29 eV is the correction for the cell's size, mostly for the ions' polarisation beyond it. The motion and its forces are only those within the cell. An atom moves by 1.5 Å or more, so that distance is too long if a like site lies nearer. By the forces that set off that motion, the phonons' mean energy is 37 meV, and so the Huang–Rhys factor is 34. That makes the band 0.51 eV wide at half its height in the cold, and 0.64 eV at 300 K. The two states' parabolas cross 0.30 eV up, which is the classical barrier to capture without light. Any error in HSE06's gap passes into these energies. This capture is at the level (0/−1), 2.47 eV above the valence-band top and 1.78 eV below the conduction-band bottom. That isn't among the levels above, since the state at a charge of 0 misses being stable by 0.30 eV where it comes nearest. In that state, with one unpaired electron and 64% of the atoms' spin on one Te, it has 2 Te at 2.13 to 2.40 Å and 1 O at 2.50 Å, where O had 2 Te at 1.86 to 2.18 Å and 1 O at 2.57 Å. One pair of parabolas doesn't describe so long a move, so the phonons' energy, the Huang–Rhys factor and the barrier can't be trusted. In our tests in GaN, this method's emission peaks were 0.15 to 0.9 eV too low.", "F₂ and O₂ are taken as no richer than at 1000 K and 1 bar, and all else is at 0 K. With the Fermi level less than 1.73 eV above the valence-band top, or less than 0.43 eV below the conduction-band bottom, its energy is below zero, so it would form until it had pushed the Fermi level back.", "Only the nearest neighbours are listed, so longer bonds may be left out. HSE06 often makes so wide a gap too narrow, by a few tenths of an eV or, in the widest, by over 2 eV, so levels may lie further from one edge or both than is given, and one just inside the true gap may be missed. The edges' error also passes into the formation energies of charged states, and of those with a shallow or localised carrier."]}, "run_times": {"this_property": ["Our DFT code, r²SCAN single point, 5 runs: from 8 s (12 atoms, 48 k-points) to 38 s (48 atoms, 1 k-point, spin-polarised) on 4 vCPUs, summing to 98 s.", "Our DFT code, HSE06 single point with band energies (12 atoms, 32 k-points, bands at 4 k-points): 43 s on 16 vCPUs (AMD EPYC).", "Our DFT code, r²SCAN single point with band energies (12 atoms, 108 k-points, bands at 4 k-points): 9 s on 4 vCPUs (AMD EPYC).", "Our DFT code, r²SCAN DFPT Γ-point phonons, permittivity and Born charges with their ground state (12 atoms, 48 k-points, further k-points of its own for the field's response): 21 s on 16 vCPUs (AMD EPYC).", "pydefect, finite-size charge corrections, 11 runs: 2 to 3 s each on 4 vCPUs (AMD EPYC), summing to 25 s.", "Its runs, timed or not, include those on the perfect crystal, and any on an element, but not those behind its hull of competing phases."]}}